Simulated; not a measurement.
{"formula": "La3RhSe2", "space_group": "I4/mmm", "property": "optical response and colour of a metal", "method": {"name": "r²SCAN+rVV10", "program": "dft", "known_error": "In our tests on 21 metals, its reflectance near 633 nm missed the measured one by 4 percentage points in the median, but by 19 to 28 in copper, TiN and AuAl₂, and in an earlier test by 38 in VN."}, "notes": ["The spectrum is that of independent particles, without local fields or spin–orbit coupling. The free electrons' damping isn't calculated, but taken as 0.1 eV. The transitions between bands are smeared by 0.1 eV, and their lifetimes, which would smooth peaks and dips, are left out.", "A reflectance is a flat surface's at normal incidence, and the colour is that of its mirror reflection in daylight. They and ε are means over polarisations. The film is free-standing and has that mean ε, and the sunlight is AM1.5G. The sphere is far smaller than the wavelength, and a value for a range is a mean over photon energy. The dip is the lowest clear local minimum from 390 to 750 nm, and its place is only rough.", "r²SCAN+rVV10 misplaces the f levels of La, so the transitions from or to them are unreliable.", "The lowest plasmon is taken as the first energy at which ε₁ rises through zero with an ε₂ under 2, or under 5 if that zero is sharp. The strongest peak of energy loss can lie far higher."], "structure": {"cell": {"a": 4.325, "c": 17.834}, "sites": [["La", "2a", 0, 0, 0], ["La", "4e", 0, 0, 0.3464], ["Rh", "2b", 0, 0, 0.5], ["Se", "4e", 0, 0, 0.1715]], "relaxed_in": "r²SCAN+rVV10", "starting_structure": "a calculated one from the Alexandria database"}, "values": {"unscreened_plasma_energy_of_free_electrons_eV": 3.53, "least_unscreened_plasma_energy_over_polarisations_eV": 2.62, "polarisation_of_plasmon_and_onset": "across c", "lowest_plasmon_eV": 1.33, "interband_onset_eV": null, "width_of_clear_window_above_plasmon_eV": 0.0, "reflectance_percent": {"450 nm": 30, "550 nm": 25, "633 nm": 28, "650 nm": 30}, "permittivity_at_633_nm": {"ε1": 3.6, "ε2": 5.0}, "dip_in_reflectance": {"wavelength_nm": 570, "reflectance_percent": 24}, "interband_ε2": {"0.5 eV": 22, "0.75 eV": 13, "1 eV": 7.6, "1.25 eV": 2.9, "1.5 eV": 5.4, "2 eV": 4.4, "3 eV": 8.0, "5 eV": 9.2}, "colour_CIELAB": {"L*": 58, "a*": 2, "b*": -6, "C*": 7}, "sunlight_absorbed_by_an_opaque_piece_percent": 62, "daylight_through_a_10_nm_film_percent": 60, "width_of_hyperbolic_range_eV": 0.07, "absorption_of_a_small_sphere_in_water_um2_per_um3": {"400 to 700 nm": 13, "700 to 1350 nm": 13}, "mean_interband_ε2_from_800_to_2500_nm": 8.6}, "ground_state": {"method": "r²SCAN+rVV10", "program": "dft", "energy_above_hull_meV_per_atom": 50, "magnetic_order": "none"}, "notes_on_the_results": {"notes": ["The free electrons' plasma energy is 3.53 eV (3.9 across c and 2.6 along c). The plasmon is given for light polarised across c, where the crystal conducts best. With the transitions between bands, the lowest plasmon lies at 1.33 eV, where that polarisation's ε₁ rises through zero and ε₂, with the free electrons' part, is 3.9. With such a loss a zero counts only if its width is under a fifth of its energy, and this one's width is 0.22 eV, which depends on the assumed damping. By axis, the lowest plasmons are: 1.33 eV across c and 1.09 eV along c.", "Up to 8 eV, the mean ε₂ of the transitions between bands has local peaks of 7.1 at 1.8 eV, 10 at 3.2 eV and 10 at 5.4 eV. For light polarised across c, the ε₂ of the transitions between bands is already over 1 at 0.3 eV, the lowest energy that is looked at, so no onset is given. It is over 1 at the plasmon, so no clear window, in which it would stay under 1, opens there.", "At 633 nm, depending on the polarisation, it reflects 29% across c and 26% along c, a contrast of 3 points.", "Between 0.5 and 5 eV, a small sphere of it in water absorbs with its most prominent peak at 1.25 eV, where its cross-section for each volume is 24 μm² per μm³ and ε is −3.3 + 3.9i for the polarisation that absorbs most. By 5 eV that cross-section has risen further, to 39. The sphere's plasmon needs ε₁ near −3.5 and a small ε₂.", "From 1.15 eV to 1.22 eV the crystal is hyperbolic: ε₁ is negative for one polarisation and positive for another, and in both larger in size than ε₂. The loss matters least at 1.17 eV, where ε is −6.6 + 5.6i across c and 2.9 + 2.3i along c. Its lower end is set by the positive ε₁, and just beyond it ε is 2.0 + 2.2i along c. Its upper end is set by the negative ε₁, and just beyond it ε is −4.2 + 4.2i across c."]}, "run_times": {"this_property": ["r²SCAN+rVV10 single point with independent-particle optics (6 atoms, 400 k-points, 200-point k-mesh for the optics, 129 bands, k·p interpolation between the k-points): 66 s on 4 vCPUs (AMD EPYC)."]}}